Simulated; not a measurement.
{"formula": "Hg2Ni2SF6", "space_group": "Fd-3m", "property": "dielectric response", "method": {"name": "r²SCAN+U (U = 2.4 eV on Ni) finite displacements for the vibrations and the Born charges, by forces and Berry phases, and HSE06 perturbation theory for the electronic permittivity, at 0 K, in its magnetic order and averaged over that order's domains", "program": "dft", "known_error": "In our tests of this method on magnetic insulators in which HSE06 gave a value, most of them with a U, the electronic permittivity was typically 5% from the measured one (12 crystals, whose mean errors reached 10%), and the static one typically 7% (15, many measured at room temperature, whose mean errors reached 21%)."}, "notes": ["Perturbation theory here doesn't take r²SCAN with spin, so the electronic permittivity is HSE06's, on the same structure.", "The indices and the reflectance, at normal incidence, hold well below the gap and above the vibrations, and the polarisability is by Clausius and Mossotti's relation.", "Tensors have x along a and y in the plane of a and b, and a Born tensor is that of the atom at its site's listed position, with a row for each direction of the field.", "The listed frequencies are harmonic, at Γ and transverse, with each degenerate set given once, and a negative one is imaginary. Stability away from Γ wasn't calculated.", "The values leave out spin–orbit coupling.", "The remaining notes are on the crystal's structure and ground state.", "In our tests on five chlorides and bromides, the gap in r²SCAN with a U was up to 1.5 eV too narrow. We have tested no fluoride, whose gap may be several eV too narrow.", "r²SCAN+U can choose the wrong magnetic order, or give one to a crystal that really has none."], "structure": {"origin_choice": 2, "cell": {"a": 10.731}, "sites": [["Hg", "16c", 0, 0, 0], ["Ni", "16d", 0.5, 0.5, 0.5], ["S", "8a", 0.125, 0.125, 0.125], ["F", "48f", 0.4309, 0.125, 0.125]], "relaxed_in": "r²SCAN+U (U = 2.4 eV on Ni)", "starting_structure": "a calculated one from the Materials Project"}, "values": {"static_permittivity": null, "electronic_permittivity": 3.38, "ionic_permittivity": null, "refractive_index": 1.84, "principal_refractive_indices": [1.84, 1.84, 1.84], "birefringence": 0.0, "reflectance_below_the_gap": 0.087, "electronic_polarisability_Å3_per_formula_unit": 16.3, "static_permittivity_tensor": null, "electronic_permittivity_tensor": [[3.38, 0, 0], [0, 3.38, 0], [0, 0, 3.38]], "born_charges_e": [{"site": "Hg", "mean": 1.89, "tensor": [[1.89, 0.16, 0.16], [0.16, 1.89, 0.16], [0.16, 0.16, 1.89]]}, {"site": "Ni", "mean": 2.24, "tensor": [[2.24, -0.22, -0.22], [-0.22, 2.24, -0.22], [-0.22, -0.22, 2.24]]}, {"site": "S", "mean": -0.58}, {"site": "F", "mean": -1.28, "tensor": [[-1.27, 0, 0], [0, -1.28, -0.17], [0, -0.17, -1.28]]}], "infrared_active_frequencies_cm-1": [57, 73, 181, 227, 294, 376, 416], "permittivity_that_each_adds": null, "other_optical_frequencies_cm-1": [-23, 60, 137, 139, 160, 181, 188, 200, 207, 244, 249, 297, 306, 316, 321, 362, 399, 452], "highest_polar_longitudinal_frequency_cm-1": 430}, "ground_state": {"method": "r²SCAN+U", "program": "dft", "energy_above_hull_meV_per_atom": 0, "magnetic_order": "antiferromagnetic"}, "notes_on_the_results": {"notes": ["The static permittivity is too unsure to count as a result. A vibration at Γ is imaginary, at 23i cm⁻¹, so in r²SCAN+U the crystal would distort, unless zero-point motion or heat holds it. The ions' response holds only at a minimum. Moving the atoms along the vibration at 23i cm⁻¹ would lower the space group to I-42d, R32 or Ima2, or further, depending on how its components are combined. As calculated, the static permittivity would be 12.1.", "The lowest optical vibration's kinetic energy is 100% Hg, and the highest one's 100% F.", "The structure's symmetry forbids piezoelectricity.", "For comparison, the crystal was relaxed again and calculated wholly in PBEsol, with a U of 6.2 eV on Ni. Its volume there is 0.7% smaller. Its gap on the k-mesh is then 2.18 eV. That gives a mean electronic permittivity of 3.93 and no firm static one, with the lowest vibration at 25i cm⁻¹. That relaxation, and any run in PBEsol with phonons or Berry phases, count in this record's times, but not in its values."]}, "run_times": {"this_property": ["r²SCAN+U finite-difference Γ-point phonons with their ground state (22 atoms, 4×4×4 k-mesh, spin-polarised): 8.1 min on 16 vCPUs (AMD EPYC).", "r²SCAN+U single point with Berry-phase polarisation, 4 runs (22 atoms, 4×4×4 k-mesh, spin-polarised): 34 to 51 s each on 4 vCPUs (AMD EPYC), summing to 3.0 min.", "r²SCAN+U single point with Berry-phase polarisation, 10 runs (22 atoms, 4×4×4 k-mesh, spin-polarised): 20 to 32 s each on 16 vCPUs (AMD EPYC), summing to 4.5 min.", "HSE06 single point (22 atoms, 16 k-points, spin-polarised): 55 s on 16 vCPUs (Intel Xeon).", "HSE06 DFPT permittivity and Born charges with their ground state (22 atoms, 16 k-points, further k-points of its own for the field's response, spin-polarised): 6.1 min on 32 vCPUs (AMD EPYC).", "PBEsol+U single point (22 atoms, 3×3×3 k-mesh, spin-polarised): 13 s on 4 vCPUs (AMD EPYC).", "PBEsol+U single point (22 atoms, 5×5×5 k-mesh, spin-polarised): 15 s on 16 vCPUs (AMD EPYC).", "PBEsol+U relaxation (22 atoms, 3×3×3 k-mesh, spin-polarised, 6 steps): 12 s on 16 vCPUs (AMD EPYC).", "PBEsol+U single point with band energies, 2 runs (22 atoms, 5×5×5 k-mesh, spin-polarised): 16 s (bands at 4 k-points) and 21 s (bands at 63 k-points) on 16 vCPUs (AMD EPYC).", "PBEsol+U DFPT Γ-point phonons, permittivity and Born charges with their ground state (22 atoms, 75 k-points, further k-points of its own for the field's response, spin-polarised): 4.2 min on 16 vCPUs (AMD EPYC).", "Together these used 8.5 vCPU-hours."]}}